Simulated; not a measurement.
{"formula": "LaMnF5", "space_group": "C2/c", "property": "electric field gradients and quadrupole couplings", "method": {"name": "r²SCAN+U (U = 1.7 eV on Mn)", "program": "dft", "known_error": "In our tests on 74 crystals, none a known magnet or with a U, 83 quadrupole couplings lay typically 10% from the measured ones, but small ones can be far off, and in four salts with nearly degenerate d orbitals Fe's Mössbauer splittings were mostly 1.6 to 3 times too large."}, "notes": ["The gradients are for atoms at rest. Vzz is the tensor's principal value of largest size. A coupling is the size of eQVzz/h, for the isotope's tabulated quadrupole moment Q (Stone, IAEA, INDC(NDS)-0833, 2021). A site's number counts its element's sites in the structure's order.", "The gradients are those of the magnetic state, whose order, uneven filling of the orbitals or slight distortion can give a site a gradient or an asymmetry that the structure's symmetry forbids. Where it makes a site's atoms differ, the largest is given. An NQR line leaves out the hyperfine field of that order, which would split it.", "The remaining notes are on the crystal's structure and ground state.", "In our tests on five chlorides and bromides, the gap in r²SCAN with a U was up to 1.5 eV too narrow. We have tested no fluoride, whose gap may be several eV too narrow.", "r²SCAN+U can choose the wrong magnetic order, or give one to a crystal that really has none."], "caution": "Some of these results are doubtful; see the notes after them.", "structure": {"cell": {"a": 9.526, "b": 6.965, "c": 8.054, "beta": 114.9}, "sites": [["La", "4e", 0, 0.4469, 0.25], ["Mn", "4a", 0, 0, 0], ["F", "4e", 0, 0.1003, 0.25], ["F", "8f", 0.0074, 0.3095, 0.9677], ["F", "8f", 0.2375, 0.0198, 0.6216]], "relaxed_in": "r²SCAN+U (U = 1.7 eV on Mn)", "starting_structure": "a guess, made by putting other elements into a known structure and scaling its cell"}, "values": {"sites": {"La": {"Vzz_1e21_V_per_m2": -8.19, "asymmetry": 0.23, "isotope": "139La", "quadrupole_coupling_size_MHz": 40.8, "highest_NQR_line_MHz": 8.7}, "Mn": {"Vzz_1e21_V_per_m2": 4.19, "asymmetry": 0.82, "Vzz_axis": "at 88° to its shortest bond (to F)", "isotope": "55Mn", "quadrupole_coupling_size_MHz": 33.4, "highest_NQR_line_MHz": 9.1}, "F1": {"Vzz_1e21_V_per_m2": -4.5, "asymmetry": 0.7}, "F2": {"Vzz_1e21_V_per_m2": -3.28, "asymmetry": 0.66}, "F3": {"Vzz_1e21_V_per_m2": 4.6, "asymmetry": 0.02}}}, "ground_state": {"method": "r²SCAN+U", "program": "dft", "energy_above_hull_meV_per_atom": 102, "magnetic_order": "antiferromagnetic"}, "notes_on_the_results": {"notes": ["By Löwdin's projections, Mn's d orbitals hold 5.18 electrons, and dxy + dx²−y² − (dxz + dyz)/2 − dz² is +0.02, with z along the axis of Vzz. These counts move charge from anions to cations, so they compare only between sites with like neighbours, and to about 0.03 electron. A positive imbalance makes Vzz more positive, but uneven p orbitals, which aren't counted, often outweigh it.", "Where the asymmetry is near 1, Vzz's sign and axis say little."]}, "run_times": {"this_property": ["r²SCAN+U single point with electric field gradients (14 atoms, 180 k-points, spin-polarised): 47 s on 16 vCPUs (AMD EPYC).", "r²SCAN+U single point (14 atoms, 180 k-points, spin-polarised): 68 s on 16 vCPUs (AMD EPYC).", "Together these used 31 vCPU-minutes."]}}